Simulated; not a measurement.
{"formula": "RaMnF4", "space_group": "Cmc2_1", "property": "altermagnetism and spin splitting", "method": {"name": "r²SCAN+U (U = 1.7 eV on Mn)", "program": "dft", "known_error": "Its classing of a given order agreed with a second analysis for all 137 antiferromagnets in our tests, so it is as sure as the calculated order and structure."}, "notes": ["The values leave out spin–orbit coupling.", "The remaining notes are on the crystal's structure and ground state.", "Nearly all the compounds of Ra from which the hull is built are copies of like elements' compounds, so a missing competing phase is likelier than usual.", "In our tests on five chlorides and bromides, the gap in r²SCAN with a U was up to 1.5 eV too narrow. We have tested no fluoride, whose gap may be several eV too narrow.", "r²SCAN+U can choose the wrong magnetic order, or give one to a crystal that really has none."], "values": {"is_altermagnet": false, "largest_spin_moment_within_a_sphere_μB": 4.2, "best_other_order_less_best_altermagnet_meV_per_magnetic_atom": -8.7}, "structure": {"cell": {"a": 4.338, "b": 15.08, "c": 6.083}, "sites": [["Ra", "4a", 0, 0.1502, 0], ["Mn", "4a", 0, 0.4137, 0.0399], ["F", "4a", 0, 0.0775, 0.553], ["F", "4a", 0, 0.3005, 0.2414], ["F", "4a", 0, 0.3301, 0.7712], ["F", "4a", 0, 0.4677, 0.3696]], "relaxed_in": "r²SCAN+U (U = 1.7 eV on Mn)", "starting_structure": "a guess, made by putting other elements into another crystal's structure, with its cell estimated from like compounds, by learned potentials and a fit to DFT's volumes"}, "ground_state": {"method": "r²SCAN+U", "program": "dft", "energy_above_hull_meV_per_atom": 0, "magnetic_order": "antiferromagnetic"}, "notes_on_the_results": {"notes": ["In the calculated order, spins are opposed in all of the Mn–Mn pairs at 4.00 Å and in all at 4.34 Å. The real crystal's pattern can be another.", "It isn't an altermagnet, since a translation takes one spin's atoms to the other's, which makes the two spins' bands the same at every k-point. Of the orders that were searched, the best altermagnet lies 8.7 meV per Mn higher. That compares the best order of each sort on the structure and k-points of the search's rougher runs, and so leaves out what each gains by relaxing."]}}